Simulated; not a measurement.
{"material": "amorphous Zr₀.₉Ga₀.₁O₁.₉₅ on Si", "family": "amorphous insulators on silicon, germanium and other cubic channels", "design": {"channel": "Si", "host": "Zr", "guest": "Ga", "share": 0.1, "nitrogen": 0}, "what": "one periodic stack of amorphous Zr₀.₉Ga₀.₁O₁.₉₅ and Si(001), with two interfaces", "formula": "Ga4Zr34O90Si88", "method": "A stack is periodic, with two abrupt interfaces on Si(001), and has no native oxide, interlayer, hydrogen or fixed charge. The insulator has just enough extra anions to take the electrons of the faces' cut bonds. The insulator was melted and quenched between the faces by the learned potential PET-MAD, with every mass set to 25 u, under restraints that keep the channel whole, its back bonds free of anions, the anions apart and the film unpolarised. Then r²SCAN relaxed it for up to about eight steps at one k-point, with the channel's inner planes held, and lined up the two sides by the potentials at their atoms. The insulator's edges are medians over 6 cells of the glass alone, which PET-MAD quenched and r²SCAN relaxed. They are from PBE0 with 1/ε∞ of exact exchange, in one snapshot of PET-MAD's zero-point and 300 K vibrations. The channel's edges are HSE06's at r²SCAN's lattice, with the valence edge raised as spin–orbit coupling raises r²SCAN's. The code is our DFT code, but for the channel's lattice and spin–orbit shift and the glass's ε∞, which are VASP's.", "check_against_measurements": {"summary": "This method failed its check, against internal photoemission from one group on 12 channels and photoemission from seven groups on silicon. Between channels, a change in the insulator's conduction edge over the channel's valence edge was 0.68 eV off (root mean square), where 0.5 was allowed and predicting no change gives 0.70. A change of insulator was 0.69 eV off for electrons, against 0.64, and 0.87 for holes, against 0.92. Without silica, both were about twice as far off as predicting no change. Against internal photoemission, the conduction edges of insulators other than silica lay 0.5 eV too low on silicon, on average, and 0.5 eV too high on germanium. Barriers for holes were 0.7 eV too high on average, and Al₂O₃'s and HfO₂'s on silicon 0.9 to 2.3 eV too high. Nine of the alloy channels weren't compared, SiGe among them. The channel's gap, which the barrier for electrons subtracts, is unchecked, as are the density, the permittivity and the bonds.", "properties": {}}, "caveats": ["The potential feels no long-range field, and it sets where the ions near the interface end up, and so the interface's dipole. Melting eight pairs again in r²SCAN moved their mean barriers by up to 0.7 eV, and the standard errors leave that out.", "A stack has a gap if r²SCAN gives it over 0.3 eV at its one k-point. The others are averaged in, and the mean is unsound if they are the majority.", "By our own rule, a cell is partly crystallised if its cations' strongest Bragg peak is over half a perfect crystal's. Glassy ones have 0.15 to 0.4 of it, and some lie between.", "The hybrid's gaps of these glasses can miss those of real films by about 2 eV either way. Silica's is 9.9 eV against a measured 8.9 (Afanas'ev and Stesmans, 2000)."], "why_null": "On silicon, melts by this potential put the conduction edges of Al₂O₃, AlN and ZrO₂ 0.9 to 1.7 eV below those from internal photoemission, so such melts' barriers are left null where the cations are mostly Al or mostly Zr.", "against_photoemission": "This very pair wasn't compared. In the check's ZrO₂ on Si, the insulator's conduction edge over the channel's valence edge is 0.57 eV below the median of 3 series of measurements (whose values span 1.0 eV), and the barrier for holes is 0.30 eV above the median of 3 series of measurements (whose values span 0.6 eV). This design may miss by another amount.", "this_stack": {"electron_barrier_ev": null, "hole_barrier_ev": null, "r2scan_gap_at_one_k_point_ev": 1.24}, "mean_of_all_stacks": {"electron_barrier_ev": null, "hole_barrier_ev": null, "percent_with_a_gap": 100.0}, "partly_crystallised": false, "strongest_bragg_peak_of_the_cations": 0.374, "mean_atom_of_the_channel_faces": {"bonds_to_insulator_anions": 2.0, "bonds_to_insulator_cations": 0.0, "bonds_along_the_face": 0.0, "share_with_under_four_bonds": 0.0}, "largest_force_left_ev_angstrom": 0.07, "quench_ps": 13.8, "structure_from_learned_potential": {"lattice_angstrom": [[10.88, 0.0, 0.0], [0.0, 10.88, 0.0], [0.0, 0.0, 30.186]], "sites_fractional": [["Si", 0.0128, 0.0204, 0.4598], ["Si", 0.2235, 0.2317, 0.4606], ["Si", 0.9785, 0.4742, 0.4495], ["Si", 0.2898, 0.7627, 0.4507], ["Si", 0.478, 0.993, 0.4537], ["Si", 0.7726, 0.2697, 0.4443], ["Si", 0.5328, 0.5085, 0.4471], ["Si", 0.7216, 0.7307, 0.4481], ["Si", 0.1267, 0.3694, 0.4078], ["Si", 0.3686, 0.1335, 0.4101], ["Si", 0.1241, 0.8715, 0.4141], ["Si", 0.3828, 0.6178, 0.4036], ["Si", 0.6352, 0.3757, 0.3999], ["Si", 0.8843, 0.1213, 0.4062], ["Si", 0.6235, 0.8852, 0.4073], ["Si", 0.8717, 0.623, 0.4062], ["Si", 0.0028, 0.2495, 0.3605], ["Si", 0.2469, 0.9995, 0.3641], ["Si", 0.0019, 0.7521, 0.3637], ["Si", 0.2484, 0.4973, 0.3614], ["Si", 0.4965, 0.2491, 0.3616], ["Si", 0.7526, 0.002, 0.3615], ["Si", 0.5036, 0.7532, 0.3605], ["Si", 0.7547, 0.5044, 0.3575], ["Si", 0.125, 0.125, 0.3154], ["Si", 0.375, 0.375, 0.3154], ["Si", 0.125, 0.625, 0.3154], ["Si", 0.375, 0.875, 0.3154], ["Si", 0.625, 0.125, 0.3154], ["Si", 0.875, 0.375, 0.3154], ["Si", 0.625, 0.625, 0.3154], ["Si", 0.875, 0.875, 0.3154], ["Si", 0.0, 0.0, 0.2703], ["Si", 0.25, 0.25, 0.2703], ["Si", 0.0, 0.5, 0.2703], ["Si", 0.25, 0.75, 0.2703], ["Si", 0.5, 0.0, 0.2703], ["Si", 0.75, 0.25, 0.2703], ["Si", 0.5, 0.5, 0.2703], ["Si", 0.75, 0.75, 0.2703], ["Si", 0.125, 0.375, 0.2253], ["Si", 0.375, 0.125, 0.2253], ["Si", 0.125, 0.875, 0.2253], ["Si", 0.375, 0.625, 0.2253], ["Si", 0.625, 0.375, 0.2253], ["Si", 0.875, 0.125, 0.2253], ["Si", 0.625, 0.875, 0.2253], ["Si", 0.875, 0.625, 0.2253], ["Si", 0.0, 0.25, 0.1802], ["Si", 0.25, 0.0, 0.1802], ["Si", 0.0, 0.75, 0.1802], ["Si", 0.25, 0.5, 0.1802], ["Si", 0.5, 0.25, 0.1802], ["Si", 0.75, 0.0, 0.1802], ["Si", 0.5, 0.75, 0.1802], ["Si", 0.75, 0.5, 0.1802], ["Si", 0.125, 0.125, 0.1352], ["Si", 0.375, 0.375, 0.1352], ["Si", 0.125, 0.625, 0.1352], ["Si", 0.375, 0.875, 0.1352], ["Si", 0.625, 0.125, 0.1352], ["Si", 0.875, 0.375, 0.1352], ["Si", 0.625, 0.625, 0.1352], ["Si", 0.875, 0.875, 0.1352], ["Si", 0.9942, 0.0051, 0.091], ["Si", 0.2503, 0.2474, 0.0903], ["Si", 0.9992, 0.4979, 0.087], ["Si", 0.2502, 0.7482, 0.089], ["Si", 0.5046, 0.9948, 0.0883], ["Si", 0.7525, 0.2484, 0.0885], ["Si", 0.498, 0.503, 0.091], ["Si", 0.7494, 0.7477, 0.0877], ["Si", 0.1273, 0.368, 0.0427], ["Si", 0.3714, 0.1154, 0.046], ["Si", 0.1132, 0.8728, 0.049], ["Si", 0.3775, 0.6242, 0.0426], ["Si", 0.6186, 0.3732, 0.0476], ["Si", 0.8787, 0.1272, 0.0405], ["Si", 0.6318, 0.8765, 0.0391], ["Si", 0.8635, 0.6132, 0.0403], ["Si", 0.0306, 0.2227, 0.9938], ["Si", 0.2243, 0.0061, 0.004], ["Si", 0.9712, 0.7693, 0.0033], ["Si", 0.2813, 0.466, 0.001], ["Si", 0.4816, 0.2582, 0.0042], ["Si", 0.7805, 0.9853, 0.9915], ["Si", 0.5251, 0.7262, 0.9969], ["Si", 0.7143, 0.4978, 0.9944], ["O", 0.6438, 0.1052, 0.8589], ["Zr", 0.1152, 0.2532, 0.7542], ["O", 0.1047, 0.3211, 0.69], ["O", 0.2018, 0.7227, 0.595], ["O", 0.2663, 0.2895, 0.5073], ["O", 0.8594, 0.3766, 0.8347], ["O", 0.196, 0.9394, 0.8604], ["Zr", 0.5321, 0.9698, 0.8345], ["Zr", 0.0161, 0.2856, 0.8782], ["O", 0.3825, 0.3612, 0.988], ["Zr", 0.9332, 0.2565, 0.6679], ["O", 0.4903, 0.7834, 0.947], ["Zr", 0.2105, 0.9039, 0.7179], ["O", 0.7005, 0.4098, 0.7606], ["Zr", 0.7192, 0.0511, 0.7266], ["O", 0.9555, 0.1222, 0.6292], ["O", 0.6227, 0.6159, 0.9801], ["O", 0.8031, 0.0882, 0.7959], ["Zr", 0.7144, 0.5975, 0.7684], ["Zr", 0.6287, 0.8377, 0.6117], ["Zr", 0.2564, 0.1083, 0.8485], ["O", 0.6181, 0.3325, 0.8638], ["O", 0.7608, 0.9031, 0.5736], ["Zr", 0.7316, 0.2588, 0.8145], ["O", 0.5974, 0.9452, 0.769], ["Zr", 0.8641, 0.5588, 0.8591], ["O", 0.3737, 0.4664, 0.6317], ["O", 0.0673, 0.7529, 0.5152], ["O", 0.9958, 0.6928, 0.8695], ["O", 0.745, 0.2159, 0.6878], ["O", 0.7286, 0.7393, 0.7267], ["O", 0.6891, 0.218, 0.484], ["Ga", 0.4251, 0.1419, 0.7459], ["O", 0.3475, 0.5339, 0.5536], ["O", 0.6687, 0.5844, 0.8342], ["O", 0.2294, 0.0005, 0.6596], ["Zr", 0.4887, 0.6282, 0.5332], ["O", 0.3427, 0.7795, 0.7348], ["Zr", 0.3414, 0.8621, 0.9063], ["O", 0.5934, 0.1951, 0.757], ["O", 0.3026, 0.6873, 0.4977], ["O", 0.9922, 0.9118, 0.5859], ["O", 0.0776, 0.8306, 0.6754], ["O", 0.9514, 0.1806, 0.7341], ["O", 0.89, 0.6159, 0.794], ["O", 0.0705, 0.1642, 0.8192], ["O", 0.9597, 0.2283, 0.5436], ["O", 0.8782, 0.8729, 0.9807], ["Zr", 0.2977, 0.3709, 0.6822], ["Zr", 0.8865, 0.7773, 0.6898], ["Zr", 0.6081, 0.3376, 0.7059], ["O", 0.3823, 0.8779, 0.4607], ["O", 0.4624, 0.238, 0.6801], ["O", 0.0617, 0.4066, 0.7838], ["Zr", 0.9814, 0.0161, 0.7775], ["O", 0.6019, 0.6421, 0.4648], ["Ga", 0.5272, 0.4736, 0.8503], ["O", 0.4727, 0.2678, 0.5719], ["O", 0.1898, 0.6488, 0.7963], ["O", 0.7534, 0.4217, 0.5565], ["O", 0.6025, 0.6133, 0.5867], ["O", 0.8449, 0.1893, 0.8786], ["O", 0.4023, 0.0299, 0.8846], ["O", 0.9378, 0.9847, 0.5048], ["O", 0.9866, 0.2632, 0.9448], ["Zr", 0.1073, 0.7918, 0.8335], ["O", 0.2717, 0.247, 0.6267], ["O", 0.2758, 0.9278, 0.9627], ["Zr", 0.1555, 0.8891, 0.6109], ["O", 0.5524, 0.2051, 0.9603], ["O", 0.7846, 0.7262, 0.6367], ["O", 0.3945, 0.0841, 0.8026], ["O", 0.5166, 0.7277, 0.6608], ["Ga", 0.5012, 0.5602, 0.6528], ["O", 0.8712, 0.3729, 0.4648], ["Zr", 0.3608, 0.5889, 0.7628], ["O", 0.7832, 0.7649, 0.4943], ["Zr", 0.1179, 0.6069, 0.9173], ["O", 0.6547, 0.9343, 0.6795], ["O", 0.231, 0.7201, 0.8853], ["O", 0.016, 0.4678, 0.8901], ["O", 0.0744, 0.8445, 0.7678], ["O", 0.7753, 0.637, 0.9085], ["O", 0.9545, 0.9308, 0.8389], ["Zr", 0.3099, 0.3534, 0.5707], ["O", 0.4133, 0.4709, 0.808], ["O", 0.4978, 0.5597, 0.899], ["O", 0.2227, 0.5224, 0.7211], ["O", 0.1963, 0.2438, 0.8847], ["O", 0.1226, 0.1216, 0.4692], ["O", 0.7356, 0.3973, 0.9532], ["Zr", 0.8067, 0.001, 0.8712], ["O", 0.4119, 0.0062, 0.7078], ["Zr", 0.884, 0.0731, 0.5689], ["Zr", 0.637, 0.2784, 0.5435], ["O", 0.515, 0.9963, 0.6086], ["O", 0.1309, 0.4437, 0.5735], ["O", 0.466, 0.8074, 0.8575], ["O", 0.6883, 0.8673, 0.8641], ["O", 0.131, 0.1123, 0.9853], ["O", 0.2325, 0.5138, 0.9538], ["O", 0.5173, 0.4561, 0.4975], ["O", 0.5016, 0.8067, 0.5551], ["Zr", 0.9077, 0.7879, 0.5413], ["O", 0.502, 0.042, 0.5041], ["O", 0.5348, 0.6692, 0.7629], ["O", 0.9121, 0.6124, 0.5695], ["O", 0.7571, 0.0463, 0.9415], ["O", 0.1596, 0.0559, 0.7516], ["O", 0.3025, 0.2632, 0.7424], ["Zr", 0.608, 0.6993, 0.8966], ["O", 0.0365, 0.505, 0.4981], ["O", 0.654, 0.4731, 0.6598], ["O", 0.0466, 0.7063, 0.9633], ["O", 0.2894, 0.9967, 0.578], ["O", 0.7251, 0.158, 0.5776], ["O", 0.4576, 0.4767, 0.7116], ["Ga", 0.4378, 0.9642, 0.5519], ["Zr", 0.5331, 0.8214, 0.721], ["Zr", 0.3812, 0.0945, 0.6404], ["O", 0.9449, 0.614, 0.7066], ["Zr", 0.0615, 0.5669, 0.7562], ["O", 0.874, 0.9465, 0.7258], ["Zr", 0.168, 0.6185, 0.5428], ["Zr", 0.774, 0.5442, 0.6102], ["O", 0.8987, 0.4013, 0.6251], ["Zr", 0.957, 0.4022, 0.5529], ["Zr", 0.6879, 0.2428, 0.9204]]}, "structure_after_r2scan": {"lattice_angstrom": [[10.88, 0.0, 0.0], [0.0, 10.88, 0.0], [0.0, 0.0, 30.186]], "sites_fractional": [["Si", 0.0126, 0.022, 0.4598], ["Si", 0.2216, 0.2321, 0.4596], ["Si", 0.9777, 0.4792, 0.4485], ["Si", 0.2889, 0.7641, 0.4507], ["Si", 0.4775, 0.9924, 0.4529], ["Si", 0.7748, 0.2736, 0.4453], ["Si", 0.5333, 0.5104, 0.447], ["Si", 0.7212, 0.7324, 0.4481], ["Si", 0.1252, 0.3713, 0.408], ["Si", 0.3681, 0.1341, 0.4103], ["Si", 0.1223, 0.8715, 0.4148], ["Si", 0.3818, 0.6185, 0.4041], ["Si", 0.6359, 0.3764, 0.4005], ["Si", 0.8836, 0.1228, 0.4072], ["Si", 0.6231, 0.8856, 0.4074], ["Si", 0.8691, 0.6249, 0.4058], ["Si", 0.0021, 0.2497, 0.3605], ["Si", 0.2466, 0.9991, 0.3642], ["Si", 0.0018, 0.7527, 0.3634], ["Si", 0.2486, 0.4974, 0.3612], ["Si", 0.4968, 0.2493, 0.3616], ["Si", 0.7528, 0.0029, 0.3615], ["Si", 0.5037, 0.7525, 0.3604], ["Si", 0.7542, 0.504, 0.3573], ["Si", 0.125, 0.125, 0.3154], ["Si", 0.375, 0.375, 0.3154], ["Si", 0.125, 0.625, 0.3154], ["Si", 0.375, 0.875, 0.3154], ["Si", 0.625, 0.125, 0.3154], ["Si", 0.875, 0.375, 0.3154], ["Si", 0.625, 0.625, 0.3154], ["Si", 0.875, 0.875, 0.3154], ["Si", 0.0, 0.0, 0.2703], ["Si", 0.25, 0.25, 0.2703], ["Si", 0.0, 0.5, 0.2703], ["Si", 0.25, 0.75, 0.2703], ["Si", 0.5, 0.0, 0.2703], ["Si", 0.75, 0.25, 0.2703], ["Si", 0.5, 0.5, 0.2703], ["Si", 0.75, 0.75, 0.2703], ["Si", 0.125, 0.375, 0.2253], ["Si", 0.375, 0.125, 0.2253], ["Si", 0.125, 0.875, 0.2253], ["Si", 0.375, 0.625, 0.2253], ["Si", 0.625, 0.375, 0.2253], ["Si", 0.875, 0.125, 0.2253], ["Si", 0.625, 0.875, 0.2253], ["Si", 0.875, 0.625, 0.2253], ["Si", 0.0, 0.25, 0.1802], ["Si", 0.25, 0.0, 0.1802], ["Si", 0.0, 0.75, 0.1802], ["Si", 0.25, 0.5, 0.1802], ["Si", 0.5, 0.25, 0.1802], ["Si", 0.75, 0.0, 0.1802], ["Si", 0.5, 0.75, 0.1802], ["Si", 0.75, 0.5, 0.1802], ["Si", 0.125, 0.125, 0.1352], ["Si", 0.375, 0.375, 0.1352], ["Si", 0.125, 0.625, 0.1352], ["Si", 0.375, 0.875, 0.1352], ["Si", 0.625, 0.125, 0.1352], ["Si", 0.875, 0.375, 0.1352], ["Si", 0.625, 0.625, 0.1352], ["Si", 0.875, 0.875, 0.1352], ["Si", 0.9945, 0.005, 0.091], ["Si", 0.25, 0.2481, 0.0902], ["Si", 0.9994, 0.4984, 0.0872], ["Si", 0.2503, 0.7487, 0.0893], ["Si", 0.5039, 0.996, 0.0884], ["Si", 0.752, 0.2494, 0.0889], ["Si", 0.4973, 0.5043, 0.091], ["Si", 0.7493, 0.7484, 0.0877], ["Si", 0.127, 0.3697, 0.0426], ["Si", 0.3722, 0.1176, 0.0457], ["Si", 0.1152, 0.8739, 0.0489], ["Si", 0.377, 0.6263, 0.0421], ["Si", 0.6192, 0.3749, 0.048], ["Si", 0.8782, 0.1295, 0.0408], ["Si", 0.6316, 0.8789, 0.039], ["Si", 0.8654, 0.6148, 0.0403], ["Si", 0.0296, 0.2243, 0.9944], ["Si", 0.2237, 0.0098, 0.0044], ["Si", 0.973, 0.7716, 0.0036], ["Si", 0.2818, 0.4672, 0.0014], ["Si", 0.4823, 0.2617, 0.0046], ["Si", 0.782, 0.9873, 0.9923], ["Si", 0.5261, 0.7285, 0.9972], ["Si", 0.7146, 0.5015, 0.9955], ["O", 0.6444, 0.111, 0.8583], ["Zr", 0.111, 0.2605, 0.7541], ["O", 0.1001, 0.3298, 0.6902], ["O", 0.2057, 0.7181, 0.5981], ["O", 0.2639, 0.2906, 0.5067], ["O", 0.8588, 0.3828, 0.8348], ["O", 0.1988, 0.9462, 0.8612], ["Zr", 0.5317, 0.9779, 0.8338], ["Zr", 0.0139, 0.2918, 0.879], ["O", 0.3834, 0.3637, 0.9874], ["Zr", 0.9274, 0.2659, 0.6683], ["O", 0.4924, 0.788, 0.9472], ["Zr", 0.2093, 0.9086, 0.716], ["O", 0.6996, 0.4157, 0.761], ["Zr", 0.7177, 0.0609, 0.7266], ["O", 0.9486, 0.1308, 0.6303], ["O", 0.6236, 0.6186, 0.9805], ["O", 0.8021, 0.0935, 0.7952], ["Zr", 0.7174, 0.6048, 0.7667], ["Zr", 0.6284, 0.8573, 0.6133], ["Zr", 0.2583, 0.1163, 0.8507], ["O", 0.6195, 0.3387, 0.8644], ["O", 0.7582, 0.9141, 0.573], ["Zr", 0.7307, 0.2648, 0.8145], ["O", 0.5944, 0.952, 0.7677], ["Zr", 0.8653, 0.5657, 0.8585], ["O", 0.3743, 0.4708, 0.6327], ["O", 0.0733, 0.768, 0.5218], ["O", 0.9996, 0.697, 0.8686], ["O", 0.7402, 0.2233, 0.6883], ["O", 0.7274, 0.7486, 0.7256], ["O", 0.6916, 0.2221, 0.4854], ["Ga", 0.4215, 0.1489, 0.7455], ["O", 0.3436, 0.5328, 0.5533], ["O", 0.671, 0.5909, 0.8328], ["O", 0.233, 0.9945, 0.6557], ["Zr", 0.4829, 0.6295, 0.532], ["O", 0.3442, 0.7843, 0.7336], ["Zr", 0.343, 0.8684, 0.9066], ["O", 0.5895, 0.2021, 0.7576], ["O", 0.3, 0.6886, 0.4982], ["O", 0.9859, 0.9195, 0.5887], ["O", 0.075, 0.8341, 0.6751], ["O", 0.9447, 0.1911, 0.7348], ["O", 0.8905, 0.6232, 0.7936], ["O", 0.0758, 0.169, 0.818], ["O", 0.962, 0.2331, 0.5436], ["O", 0.8803, 0.8757, 0.9815], ["Zr", 0.2953, 0.3788, 0.6827], ["Zr", 0.8859, 0.7852, 0.6878], ["Zr", 0.601, 0.3483, 0.7068], ["O", 0.3805, 0.879, 0.4627], ["O", 0.4587, 0.2414, 0.6808], ["O", 0.0619, 0.4166, 0.7837], ["Zr", 0.981, 0.0218, 0.7762], ["O", 0.6019, 0.6437, 0.4659], ["Ga", 0.5317, 0.481, 0.8499], ["O", 0.4679, 0.2701, 0.5718], ["O", 0.1903, 0.6554, 0.7958], ["O", 0.7539, 0.4266, 0.5558], ["O", 0.5889, 0.5944, 0.5867], ["O", 0.8446, 0.1938, 0.8779], ["O", 0.4053, 0.0371, 0.8847], ["O", 0.9372, 0.9877, 0.5054], ["O", 0.9821, 0.2652, 0.9454], ["Zr", 0.1098, 0.7992, 0.8337], ["O", 0.268, 0.2508, 0.6269], ["O", 0.2764, 0.9323, 0.9627], ["Zr", 0.1561, 0.888, 0.6071], ["O", 0.5555, 0.2096, 0.9608], ["O", 0.7812, 0.7333, 0.635], ["O", 0.389, 0.0876, 0.802], ["O", 0.5185, 0.7359, 0.6588], ["Ga", 0.5056, 0.5706, 0.6438], ["O", 0.8736, 0.3768, 0.4673], ["Zr", 0.3622, 0.5933, 0.7621], ["O", 0.7865, 0.7667, 0.4939], ["Zr", 0.1203, 0.6113, 0.9174], ["O", 0.6517, 0.9449, 0.6784], ["O", 0.2329, 0.7267, 0.8857], ["O", 0.0137, 0.4731, 0.8912], ["O", 0.0777, 0.853, 0.7681], ["O", 0.7769, 0.6477, 0.9074], ["O", 0.9565, 0.9383, 0.8386], ["Zr", 0.3038, 0.3535, 0.5694], ["O", 0.4129, 0.4808, 0.8093], ["O", 0.5014, 0.5683, 0.8984], ["O", 0.221, 0.5301, 0.7203], ["O", 0.1923, 0.2501, 0.8863], ["O", 0.1228, 0.1214, 0.4704], ["O", 0.7375, 0.4043, 0.9534], ["Zr", 0.8082, 0.0058, 0.8712], ["O", 0.4061, 0.014, 0.7073], ["Zr", 0.8818, 0.0818, 0.5693], ["Zr", 0.6323, 0.2855, 0.5431], ["O", 0.5102, 0.0065, 0.6065], ["O", 0.1252, 0.4462, 0.5726], ["O", 0.4667, 0.8157, 0.8572], ["O", 0.6883, 0.8748, 0.8625], ["O", 0.1298, 0.1144, 0.9848], ["O", 0.2307, 0.5162, 0.9545], ["O", 0.5174, 0.4571, 0.4977], ["O", 0.505, 0.8059, 0.5573], ["Zr", 0.9054, 0.7972, 0.5422], ["O", 0.5056, 0.0413, 0.5032], ["O", 0.5361, 0.6734, 0.7618], ["O", 0.909, 0.6189, 0.5691], ["O", 0.7596, 0.0491, 0.9418], ["O", 0.1502, 0.0641, 0.7453], ["O", 0.2981, 0.2701, 0.743], ["Zr", 0.6092, 0.7084, 0.896], ["O", 0.0359, 0.5165, 0.497], ["O", 0.653, 0.4852, 0.6624], ["O", 0.048, 0.7112, 0.9629], ["O", 0.2853, 0.992, 0.5737], ["O", 0.7236, 0.1692, 0.5784], ["O", 0.452, 0.473, 0.7148], ["Ga", 0.4362, 0.9624, 0.5499], ["Zr", 0.5328, 0.8253, 0.7205], ["Zr", 0.3791, 0.1016, 0.6401], ["O", 0.9391, 0.6217, 0.7067], ["Zr", 0.0625, 0.5751, 0.755], ["O", 0.872, 0.9533, 0.725], ["Zr", 0.1661, 0.6216, 0.5445], ["Zr", 0.7738, 0.5471, 0.6098], ["O", 0.8949, 0.4094, 0.6249], ["Zr", 0.9523, 0.4076, 0.549], ["Zr", 0.6914, 0.2485, 0.9214]]}, "definitions": "The barrier for holes is the channel's valence edge less the insulator's, and that for electrons is the insulator's conduction edge less the channel's. By our own rule, the glass's valence edge passes over one filled level for every 20 anions, which in oxides usually puts it 0.2 to 0.7 eV under the highest, and with nitrogen can put it further. Its conduction edge passes over up to as many empty levels that are spread over fewer than ten atoms.", "run_times": ["r²SCAN and HSE06 on the channel's crystal in our DFT code (8 atoms): 26 s on 16 vCPUs (Intel Xeon).", "melt, quench and vibrations of the glass with PET-MAD, 6 runs (103 atoms): 2,707 to 3,228 s each on 4 vCPUs (AMD EPYC).", "r²SCAN relaxation of the glass in our DFT code, 6 runs (103 atoms): 132 to 308 s each on 16 vCPUs (AMD EPYC).", "levels of the glass in our DFT code, once with HSE06 and twice with dielectric-dependent PBE0, 6 runs (103 atoms): 269 to 403 s each on 16 vCPUs (AMD EPYC, Intel Xeon).", "melt and quench of the insulator on the channel with PET-MAD, 10 runs (216 atoms): 821 to 1,651 s each on 16 vCPUs (AMD EPYC).", "r²SCAN relaxation of the stack in our DFT code, 10 runs (216 atoms): 132 to 381 s each on 16 vCPUs (AMD EPYC, Intel Xeon)."]}